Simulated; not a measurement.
{"series": "On fluorinated β-Ga₂O₃(010), with 11.6 F per nm², one Ga atom takes one Br after another", "what_changes": "their number", "about": "These values are gathered from the members' own records, and the series may have further members that aren't given here. A pair of members is compared in the methods that have both. The methods disagree on it if two put it in opposite orders, each by more than any stated margin, and it's otherwise too close to tell if one is within that margin. Signs are counted likewise. A percentage is null where the mean size is within the margin. Agreement between methods doesn't show that they're right.", "quantities": [{"quantity": "the energy to take up the last ligand from its acid, in eV", "methods_and_checks": ["A model of a step in thermal atomic layer etching. Materials and reagents are varied systematically, so this pair needn't be a known or workable etch. Each value is the energy of its equation's right side less the left, so a large positive one is a very unfavourable step. What isn't in square brackets is a gas. Each gas is the one written molecule, though some would condense or form dimers, as those of Al and Ga do strongly. Plane-wave PAW DFT, with no zero-point terms. Learned potentials proposed the structures, r²SCAN+rVV10 converged them, and any other method is a single point on those. RPBE has no dispersion term, so can put a state that dispersion binds, as it does a large adsorbed molecule, far too high. This sort missed our check against the temperatures at which chlorosilanes and TiCl₄ begin to etch fluoride powders, which tests only an order. Over 17 cases, the energy of an atom's whole removal from one flat face in r²SCAN+rVV10 put 28 of 38 like pairs (74%) in the measured order, where the mark was 75% and chance gives 50%. Those cases rest on seven slabs, and no other ligand or sort of surface was tested. With two or more ligands on the atom, one search alone can miss a far lower form. "], "members": [{"member": "1", "note": "[surface] + HBr → [Ga with 1 Br] + HF. The whole face can rebuild to a lower form.", "r²SCAN+rVV10": -0.59, "HSE06-D3(BJ)": -0.79, "rev-vdW-DF2": -0.59, "RPBE": -0.39, "ωB97M-V": -0.58}, {"member": "2", "note": "[Ga with 1 Br] + HBr → [Ga with 2 Br] + HF. By a learned potential, the surface with 2 Br on its Ga atom and 2 F fewer is metastable by about 0.5 eV. The whole face can rebuild to a lower form.", "r²SCAN+rVV10": 0.0, "HSE06-D3(BJ)": -0.22, "rev-vdW-DF2": -0.05, "RPBE": 0.12, "ωB97M-V": -0.01}, {"member": "3", "note": "[Ga with 2 Br] + HBr → [Ga with 3 Br] + HF. With 3 Br, the Ga atom has moved 5.2 Å from its site, and is already partly removed. By a learned potential, the surface with 3 Br on its Ga atom and 3 F fewer is metastable by about 0.8 eV. The whole face can rebuild to a lower form.", "r²SCAN+rVV10": 0.39, "HSE06-D3(BJ)": 0.01, "rev-vdW-DF2": 0.08, "RPBE": -0.43, "ωB97M-V": 0.34}], "agreement": {"margin": 0.03, "all methods but RPBE": {"on_each_member's_sign": {"agree": 1, "disagree": 0, "too_close_to_tell": 2}, "on_each_pair's_order": {"agree": 3, "disagree": 0}}, "all methods": {"on_each_member's_sign": {"agree": 1, "disagree": 2}, "on_each_pair's_order": {"agree": 1, "disagree": 2}}, "HSE06-D3(BJ) against r²SCAN+rVV10": {"on_each_member's_sign": {"agree": 1, "disagree": 0, "too_close_to_tell": 2}, "on_each_pair's_order": {"agree": 3, "disagree": 0}, "mean_difference": -0.267, "mean_absolute_difference_as_percent_of_the_mean_size": 81.6, "mean_absolute_difference_in_changes_between_members_as_percent_of_their_mean_size": 18.4}, "rev-vdW-DF2 against r²SCAN+rVV10": {"on_each_member's_sign": {"agree": 2, "disagree": 0, "too_close_to_tell": 1}, "on_each_pair's_order": {"agree": 3, "disagree": 0}, "mean_difference": -0.12, "mean_absolute_difference_as_percent_of_the_mean_size": 36.7, "mean_absolute_difference_in_changes_between_members_as_percent_of_their_mean_size": 31.6}, "ωB97M-V against r²SCAN+rVV10": {"on_each_member's_sign": {"agree": 2, "disagree": 0, "too_close_to_tell": 1}, "on_each_pair's_order": {"agree": 3, "disagree": 0}, "mean_difference": -0.0167, "mean_absolute_difference_as_percent_of_the_mean_size": 7.1, "mean_absolute_difference_in_changes_between_members_as_percent_of_their_mean_size": 6.1}, "RPBE against r²SCAN+rVV10": {"on_each_member's_sign": {"agree": 1, "disagree": 1, "too_close_to_tell": 1}, "on_each_pair's_order": {"agree": 1, "disagree": 2}, "mean_difference": -0.167, "mean_absolute_difference_as_percent_of_the_mean_size": 116.3, "mean_absolute_difference_in_changes_between_members_as_percent_of_their_mean_size": 104.1}}}, {"quantity": "the energy for the atom to leave with its ligands, in eV", "methods_and_checks": ["A model of a step in thermal atomic layer etching. Materials and reagents are varied systematically, so this pair needn't be a known or workable etch. Each value is the energy of its equation's right side less the left, so a large positive one is a very unfavourable step. What isn't in square brackets is a gas. Each gas is the one written molecule, though some would condense or form dimers, as those of Al and Ga do strongly. Plane-wave PAW DFT, with no zero-point terms. Learned potentials proposed the structures, r²SCAN+rVV10 converged them, and any other method is a single point on those. RPBE has no dispersion term, so can put a state that dispersion binds, as it does a large adsorbed molecule, far too high. This sort missed our check against the temperatures at which chlorosilanes and TiCl₄ begin to etch fluoride powders, which tests only an order. Over 17 cases, the energy of an atom's whole removal from one flat face in r²SCAN+rVV10 put 28 of 38 like pairs (74%) in the measured order, where the mark was 75% and chance gives 50%. Those cases rest on seven slabs, and no other ligand or sort of surface was tested. With two or more ligands on the atom, one search alone can miss a far lower form. "], "members": [{"member": "1", "note": "[Ga with 1 Br] → [vacancy] + GaF₂Br. In r²SCAN+rVV10 the vacancy can heal by 1.2 eV. The whole face can rebuild to a lower form.", "r²SCAN+rVV10": 4.99, "HSE06-D3(BJ)": 4.51, "rev-vdW-DF2": 4.02, "RPBE": 2.05, "ωB97M-V": 4.91}, {"member": "2", "note": "[Ga with 2 Br] → [vacancy] + GaFBr₂. By a learned potential, the surface with 2 Br on its Ga atom and 2 F fewer is metastable by about 0.5 eV. In r²SCAN+rVV10 the vacancy can heal by 1.2 eV. The whole face can rebuild to a lower form.", "r²SCAN+rVV10": 4.47, "HSE06-D3(BJ)": 4.13, "rev-vdW-DF2": 3.56, "RPBE": 1.43, "ωB97M-V": 4.4}, {"member": "3", "note": "[Ga with 3 Br] → [vacancy] + GaBr₃. With 3 Br, the Ga atom has moved 5.2 Å from its site, and is already partly removed. By a learned potential, the surface with 3 Br on its Ga atom and 3 F fewer is metastable by about 0.8 eV. In r²SCAN+rVV10 the vacancy can heal by 1.2 eV. The whole face can rebuild to a lower form.", "r²SCAN+rVV10": 3.6, "HSE06-D3(BJ)": 3.54, "rev-vdW-DF2": 3.02, "RPBE": 1.4, "ωB97M-V": 3.57}], "agreement": {"margin": 0.03, "all methods but RPBE": {"on_each_member's_sign": {"agree": 3, "disagree": 0}, "on_each_pair's_order": {"agree": 3, "disagree": 0}}, "all methods": {"on_each_member's_sign": {"agree": 3, "disagree": 0}, "on_each_pair's_order": {"agree": 2, "disagree": 0, "too_close_to_tell": 1}}, "HSE06-D3(BJ) against r²SCAN+rVV10": {"on_each_member's_sign": {"agree": 3, "disagree": 0}, "on_each_pair's_order": {"agree": 3, "disagree": 0}, "mean_difference": -0.293, "mean_absolute_difference_as_percent_of_the_mean_size": 6.7, "mean_absolute_difference_in_changes_between_members_as_percent_of_their_mean_size": 30.2}, "rev-vdW-DF2 against r²SCAN+rVV10": {"on_each_member's_sign": {"agree": 3, "disagree": 0}, "on_each_pair's_order": {"agree": 3, "disagree": 0}, "mean_difference": -0.82, "mean_absolute_difference_as_percent_of_the_mean_size": 18.8, "mean_absolute_difference_in_changes_between_members_as_percent_of_their_mean_size": 28.1}, "ωB97M-V against r²SCAN+rVV10": {"on_each_member's_sign": {"agree": 3, "disagree": 0}, "on_each_pair's_order": {"agree": 3, "disagree": 0}, "mean_difference": -0.06, "mean_absolute_difference_as_percent_of_the_mean_size": 1.4, "mean_absolute_difference_in_changes_between_members_as_percent_of_their_mean_size": 3.6}, "RPBE against r²SCAN+rVV10": {"on_each_member's_sign": {"agree": 3, "disagree": 0}, "on_each_pair's_order": {"agree": 2, "disagree": 0, "too_close_to_tell": 1}, "mean_difference": -2.73, "mean_absolute_difference_as_percent_of_the_mean_size": 62.6, "mean_absolute_difference_in_changes_between_members_as_percent_of_their_mean_size": 60.4}}}, {"quantity": "the energy of the whole removal from this site, in eV", "methods_and_checks": ["A model of a step in thermal atomic layer etching. Materials and reagents are varied systematically, so this pair needn't be a known or workable etch. Each value is the energy of its equation's right side less the left, so a large positive one is a very unfavourable step. What isn't in square brackets is a gas. Each gas is the one written molecule, though some would condense or form dimers, as those of Al and Ga do strongly. Plane-wave PAW DFT, with no zero-point terms. Learned potentials proposed the structures, r²SCAN+rVV10 converged them, and any other method is a single point on those. RPBE has no dispersion term, so can put a state that dispersion binds, as it does a large adsorbed molecule, far too high. This sort missed our check against the temperatures at which chlorosilanes and TiCl₄ begin to etch fluoride powders, which tests only an order. Over 17 cases, the energy of an atom's whole removal from one flat face in r²SCAN+rVV10 put 28 of 38 like pairs (74%) in the measured order, where the mark was 75% and chance gives 50%. Those cases rest on seven slabs, and no other ligand or sort of surface was tested. With two or more ligands on the atom, one search alone can miss a far lower form. "], "members": [{"member": "1", "note": "[surface] + HBr → [vacancy] + GaF₂Br + HF. In r²SCAN+rVV10 the vacancy can heal by 1.2 eV. The whole face can rebuild to a lower form.", "r²SCAN+rVV10": 4.4, "HSE06-D3(BJ)": 3.72, "rev-vdW-DF2": 3.43, "RPBE": 1.66, "ωB97M-V": 4.33}, {"member": "2", "note": "[surface] + 2 HBr → [vacancy] + GaFBr₂ + 2 HF. In r²SCAN+rVV10 the vacancy can heal by 1.2 eV. The whole face can rebuild to a lower form.", "r²SCAN+rVV10": 3.89, "HSE06-D3(BJ)": 3.12, "rev-vdW-DF2": 2.92, "RPBE": 1.16, "ωB97M-V": 3.81}, {"member": "3", "note": "[surface] + 3 HBr → [vacancy] + GaBr₃ + 3 HF. In r²SCAN+rVV10 the vacancy can heal by 1.2 eV. The whole face can rebuild to a lower form.", "r²SCAN+rVV10": 3.41, "HSE06-D3(BJ)": 2.54, "rev-vdW-DF2": 2.45, "RPBE": 0.7, "ωB97M-V": 3.32}], "agreement": {"margin": 0.03, "all methods but RPBE": {"on_each_member's_sign": {"agree": 3, "disagree": 0}, "on_each_pair's_order": {"agree": 3, "disagree": 0}}, "all methods": {"on_each_member's_sign": {"agree": 3, "disagree": 0}, "on_each_pair's_order": {"agree": 3, "disagree": 0}}, "HSE06-D3(BJ) against r²SCAN+rVV10": {"on_each_member's_sign": {"agree": 3, "disagree": 0}, "on_each_pair's_order": {"agree": 3, "disagree": 0}, "mean_difference": -0.773, "mean_absolute_difference_as_percent_of_the_mean_size": 19.8, "mean_absolute_difference_in_changes_between_members_as_percent_of_their_mean_size": 19.2}, "rev-vdW-DF2 against r²SCAN+rVV10": {"on_each_member's_sign": {"agree": 3, "disagree": 0}, "on_each_pair's_order": {"agree": 3, "disagree": 0}, "mean_difference": -0.967, "mean_absolute_difference_as_percent_of_the_mean_size": 24.8, "mean_absolute_difference_in_changes_between_members_as_percent_of_their_mean_size": 1.0}, "ωB97M-V against r²SCAN+rVV10": {"on_each_member's_sign": {"agree": 3, "disagree": 0}, "on_each_pair's_order": {"agree": 3, "disagree": 0}, "mean_difference": -0.08, "mean_absolute_difference_as_percent_of_the_mean_size": 2.1, "mean_absolute_difference_in_changes_between_members_as_percent_of_their_mean_size": 2.0}, "RPBE against r²SCAN+rVV10": {"on_each_member's_sign": {"agree": 3, "disagree": 0}, "on_each_pair's_order": {"agree": 3, "disagree": 0}, "mean_difference": -2.73, "mean_absolute_difference_as_percent_of_the_mean_size": 69.9, "mean_absolute_difference_in_changes_between_members_as_percent_of_their_mean_size": 3.0}}}, {"quantity": "the energy to take up the last ligand from another reagent, in eV", "methods_and_checks": ["A model of a step in thermal atomic layer etching. Materials and reagents are varied systematically, so this pair needn't be a known or workable etch. Each value is the energy of its equation's right side less the left, so a large positive one is a very unfavourable step. What isn't in square brackets is a gas. Each gas is the one written molecule, though some would condense or form dimers, as those of Al and Ga do strongly. Plane-wave PAW DFT, with no zero-point terms. Learned potentials proposed the structures, r²SCAN+rVV10 converged them, and any other method is a single point on those. RPBE has no dispersion term, so can put a state that dispersion binds, as it does a large adsorbed molecule, far too high. This sort missed our check against the temperatures at which chlorosilanes and TiCl₄ begin to etch fluoride powders, which tests only an order. Over 17 cases, the energy of an atom's whole removal from one flat face in r²SCAN+rVV10 put 28 of 38 like pairs (74%) in the measured order, where the mark was 75% and chance gives 50%. Those cases rest on seven slabs, and no other ligand or sort of surface was tested. With two or more ligands on the atom, one search alone can miss a far lower form. "], "members": [{"member": "1", "note": "[surface] + SiBr₄ → [Ga with 1 Br] + SiFBr₃. The whole face can rebuild to a lower form.", "r²SCAN+rVV10": -1.14, "HSE06-D3(BJ)": -1.19, "rev-vdW-DF2": -1.07, "RPBE": -0.85, "ωB97M-V": -1.12}, {"member": "2", "note": "[Ga with 1 Br] + SiBr₄ → [Ga with 2 Br] + SiFBr₃. By a learned potential, the surface with 2 Br on its Ga atom and 2 F fewer is metastable by about 0.5 eV. The whole face can rebuild to a lower form.", "r²SCAN+rVV10": -0.54, "HSE06-D3(BJ)": -0.62, "rev-vdW-DF2": -0.53, "RPBE": -0.34, "ωB97M-V": -0.55}, {"member": "3", "note": "[Ga with 2 Br] + SiBr₄ → [Ga with 3 Br] + SiFBr₃. With 3 Br, the Ga atom has moved 5.2 Å from its site, and is already partly removed. By a learned potential, the surface with 3 Br on its Ga atom and 3 F fewer is metastable by about 0.8 eV. The whole face can rebuild to a lower form.", "r²SCAN+rVV10": -0.16, "HSE06-D3(BJ)": -0.4, "rev-vdW-DF2": -0.4, "RPBE": -0.89, "ωB97M-V": -0.2}], "agreement": {"margin": 0.03, "all methods but RPBE": {"on_each_member's_sign": {"agree": 3, "disagree": 0}, "on_each_pair's_order": {"agree": 3, "disagree": 0}}, "all methods": {"on_each_member's_sign": {"agree": 3, "disagree": 0}, "on_each_pair's_order": {"agree": 1, "disagree": 2}}, "HSE06-D3(BJ) against r²SCAN+rVV10": {"on_each_member's_sign": {"agree": 3, "disagree": 0}, "on_each_pair's_order": {"agree": 3, "disagree": 0}, "mean_difference": -0.123, "mean_absolute_difference_as_percent_of_the_mean_size": 20.1, "mean_absolute_difference_in_changes_between_members_as_percent_of_their_mean_size": 19.4}, "rev-vdW-DF2 against r²SCAN+rVV10": {"on_each_member's_sign": {"agree": 3, "disagree": 0}, "on_each_pair's_order": {"agree": 3, "disagree": 0}, "mean_difference": -0.0533, "mean_absolute_difference_as_percent_of_the_mean_size": 17.4, "mean_absolute_difference_in_changes_between_members_as_percent_of_their_mean_size": 31.6}, "ωB97M-V against r²SCAN+rVV10": {"on_each_member's_sign": {"agree": 3, "disagree": 0}, "on_each_pair's_order": {"agree": 3, "disagree": 0}, "mean_difference": -0.01, "mean_absolute_difference_as_percent_of_the_mean_size": 3.8, "mean_absolute_difference_in_changes_between_members_as_percent_of_their_mean_size": 6.1}, "RPBE against r²SCAN+rVV10": {"on_each_member's_sign": {"agree": 3, "disagree": 0}, "on_each_pair's_order": {"agree": 1, "disagree": 2}, "mean_difference": -0.08, "mean_absolute_difference_as_percent_of_the_mean_size": 66.3, "mean_absolute_difference_in_changes_between_members_as_percent_of_their_mean_size": 104.1}}}, {"quantity": "the energy of the whole removal from this site by that reagent, in eV", "methods_and_checks": ["A model of a step in thermal atomic layer etching. Materials and reagents are varied systematically, so this pair needn't be a known or workable etch. Each value is the energy of its equation's right side less the left, so a large positive one is a very unfavourable step. What isn't in square brackets is a gas. Each gas is the one written molecule, though some would condense or form dimers, as those of Al and Ga do strongly. Plane-wave PAW DFT, with no zero-point terms. Learned potentials proposed the structures, r²SCAN+rVV10 converged them, and any other method is a single point on those. RPBE has no dispersion term, so can put a state that dispersion binds, as it does a large adsorbed molecule, far too high. This sort missed our check against the temperatures at which chlorosilanes and TiCl₄ begin to etch fluoride powders, which tests only an order. Over 17 cases, the energy of an atom's whole removal from one flat face in r²SCAN+rVV10 put 28 of 38 like pairs (74%) in the measured order, where the mark was 75% and chance gives 50%. Those cases rest on seven slabs, and no other ligand or sort of surface was tested. With two or more ligands on the atom, one search alone can miss a far lower form. "], "members": [{"member": "1", "note": "[surface] + SiBr₄ → [vacancy] + GaF₂Br + SiFBr₃. In r²SCAN+rVV10 the vacancy can heal by 1.2 eV. The whole face can rebuild to a lower form.", "r²SCAN+rVV10": 3.85, "HSE06-D3(BJ)": 3.31, "rev-vdW-DF2": 2.95, "RPBE": 1.2, "ωB97M-V": 3.79}, {"member": "2", "note": "[surface] + 2 SiBr₄ → [vacancy] + GaFBr₂ + 2 SiFBr₃. In r²SCAN+rVV10 the vacancy can heal by 1.2 eV. The whole face can rebuild to a lower form.", "r²SCAN+rVV10": 2.79, "HSE06-D3(BJ)": 2.31, "rev-vdW-DF2": 1.96, "RPBE": 0.24, "ωB97M-V": 2.74}, {"member": "3", "note": "[surface] + 3 SiBr₄ → [vacancy] + GaBr₃ + 3 SiFBr₃. In r²SCAN+rVV10 the vacancy can heal by 1.2 eV. The whole face can rebuild to a lower form.", "r²SCAN+rVV10": 1.76, "HSE06-D3(BJ)": 1.32, "rev-vdW-DF2": 1.01, "RPBE": -0.67, "ωB97M-V": 1.71}], "agreement": {"margin": 0.03, "all methods but RPBE": {"on_each_member's_sign": {"agree": 3, "disagree": 0}, "on_each_pair's_order": {"agree": 3, "disagree": 0}}, "all methods": {"on_each_member's_sign": {"agree": 2, "disagree": 1}, "on_each_pair's_order": {"agree": 3, "disagree": 0}}, "HSE06-D3(BJ) against r²SCAN+rVV10": {"on_each_member's_sign": {"agree": 3, "disagree": 0}, "on_each_pair's_order": {"agree": 3, "disagree": 0}, "mean_difference": -0.487, "mean_absolute_difference_as_percent_of_the_mean_size": 17.4, "mean_absolute_difference_in_changes_between_members_as_percent_of_their_mean_size": 4.8}, "rev-vdW-DF2 against r²SCAN+rVV10": {"on_each_member's_sign": {"agree": 3, "disagree": 0}, "on_each_pair's_order": {"agree": 3, "disagree": 0}, "mean_difference": -0.827, "mean_absolute_difference_as_percent_of_the_mean_size": 29.5, "mean_absolute_difference_in_changes_between_members_as_percent_of_their_mean_size": 7.2}, "ωB97M-V against r²SCAN+rVV10": {"on_each_member's_sign": {"agree": 3, "disagree": 0}, "on_each_pair's_order": {"agree": 3, "disagree": 0}, "mean_difference": -0.0533, "mean_absolute_difference_as_percent_of_the_mean_size": 1.9, "mean_absolute_difference_in_changes_between_members_as_percent_of_their_mean_size": 0.5}, "RPBE against r²SCAN+rVV10": {"on_each_member's_sign": {"agree": 2, "disagree": 1}, "on_each_pair's_order": {"agree": 3, "disagree": 0}, "mean_difference": -2.54, "mean_absolute_difference_as_percent_of_the_mean_size": 90.8, "mean_absolute_difference_in_changes_between_members_as_percent_of_their_mean_size": 10.5}}}]}